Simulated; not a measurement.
{"formula": "Sr2CuZn2P3", "space_group": "P6_3/mmc", "property": "Seebeck coefficient against doping and temperature", "of": {"carriers": "holes"}, "method": {"name": "Boltzmann equation at a constant relaxation time, on r²SCAN's bands with spin–orbit coupling", "program": "The DFT code and BoltzTraP2 26.3.1", "known_error": "In our tests on 18 doped crystals with gaps under 1 eV in r²SCAN, it missed 76 measured coefficients by 24 μV/K in the median, and nine in ten by under 100. Our checks add no k-points between the lines that a note describes, so a value can occasionally be off by several times what they show, above all where many bands cross near an edge, as in a supercell."}, "notes": ["The undoped values hang on the gap, and the coefficient above all on the assumption that electrons and holes have the same relaxation time. At 300 K they hold only for a perfect crystal, since a real one's defects can outnumber so few carriers.", "Each mass is that of one parabolic band with as many holes and the same conductivity or Seebeck coefficient. Those are of the holes alone, and count the undoped crystal's own among them.", "While one sign of carrier conducts, the coefficient depends on how the relaxation time changes with energy, and not on its length. The second set of values has scattering in proportion to the density of states, which in doped crystals missed measurements by more, nearly always falling short, and sometimes had the wrong sign.", "The highest power factor is sought among the dopings of 10¹⁷ to 10²¹ per cm³ that give the coefficient the carriers' own sign, and leave the Fermi level within 0.5 eV of the gap.", "Doping only moves the Fermi level in the static crystal's bands, which is crude at 10²¹ per cm³. Phonon drag and polarons are left out, and whether the crystal can be so doped or so heated isn't calculated."], "caution": "Some of these results are doubtful; see the notes after them.", "values": {"net_doping_per_cm3": [1e+18, 1e+19, 1e+20, 1e+21], "seebeck_coefficient_microvolt_per_K": {"300 K": [464, 275, 112, 14], "600 K": [122, 318, 171, 28], "900 K": [32, 114, 196, 42]}, "seebeck_coefficient_with_scattering_by_density_of_states_microvolt_per_K": {"300 K": [380, 199, 86, 7], "600 K": [256, 294, 146, 16], "900 K": [202, 228, 180, 25]}, "seebeck_coefficient_by_axis_microvolt_per_K": {"a": {"300 K": [466, 276, 113, 14], "600 K": [215, 332, 172, 28], "900 K": [92, 162, 199, 42]}, "c": {"300 K": [null, null, null, null], "600 K": [-460, null, null, null], "900 K": [null, null, null, null]}}, "conductivity_over_relaxation_time_1e18_per_ohm_m_s": {"300 K": [0.067, 0.66, 6.4, 50], "600 K": [0.29, 0.7, 6.3, 50], "900 K": [1.6, 1.8, 6.3, 49]}, "conductivity_over_relaxation_time_by_axis_1e18_per_ohm_m_s": {"a": {"300 K": [0.098, 0.97, 9.5, 76], "600 K": [0.37, 1.0, 9.3, 75], "900 K": [2.1, 2.4, 9.3, 73]}, "c": {"300 K": [null, null, null, null], "600 K": [0.12, null, null, null], "900 K": [null, null, null, null]}}, "undoped_seebeck_coefficient_microvolt_per_K": {"300 K": 87, "600 K": 42, "900 K": 22}, "undoped_seebeck_coefficient_with_scattering_by_density_of_states_microvolt_per_K": {"300 K": 329, "600 K": 215, "900 K": 198}, "undoped_seebeck_coefficient_by_axis_microvolt_per_K": {"a": {"300 K": 307, "600 K": 147, "900 K": 83}, "c": {"300 K": -694, "600 K": -468, "900 K": null}}, "undoped_conductivity_over_relaxation_time_1e18_per_ohm_m_s": {"300 K": 0.003, "600 K": 0.27, "900 K": 1.6}, "undoped_conductivity_over_relaxation_time_by_axis_1e18_per_ohm_m_s": {"a": {"300 K": 0.0035, "600 K": 0.34, "900 K": 2.1}, "c": {"300 K": 0.002, "600 K": 0.14, "900 K": null}}, "undoped_carriers_of_each_sign_per_cm3": {"300 K": 2.5e+16, "600 K": 2.5e+18, "900 K": 1.5e+19}, "fermi_level_below_the_valence_band_top_eV": {"300 K": [-0.07, 0.0, 0.09, 0.48], "600 K": [-0.14, -0.07, 0.07, 0.48], "900 K": [-0.13, -0.11, 0.04, 0.48]}, "conductivity_mass_in_electron_masses": {"300 K": [0.42, 0.42, 0.44, 0.56], "600 K": [0.44, 0.44, 0.45, 0.57], "900 K": [0.46, 0.46, 0.46, 0.58]}, "seebeck_mass_in_electron_masses": {"300 K": [0.8, 0.83, 0.89, 0.45], "600 K": [0.82, 0.82, 0.8, 0.46], "900 K": [0.76, 0.76, 0.73, 0.47]}, "highest_power_factor_over_relaxation_time_1e10_W_per_m_K2_s": {"300 K": 8.2, "600 K": 19, "900 K": 27}, "doping_at_that_power_factor_per_cm3": {"300 K": 7e+19, "600 K": 1e+20, "900 K": 2e+20}, "seebeck_coefficient_at_that_power_factor_microvolt_per_K": {"300 K": 134, "600 K": 156, "900 K": 154}, "gap_of_these_bands_eV": 0.35}, "structure": {"cell": {"a": 4.092, "c": 22.682}, "sites": [["Sr", "4e", 0, 0, 0.1564], ["Cu", "2c", "1/3", "2/3", 0.25], ["Zn", "4f", "1/3", "2/3", 0.5405], ["P", "2d", "1/3", "2/3", 0.75], ["P", "4f", "1/3", "2/3", 0.0701]], "relaxed_in": "r²SCAN", "starting_structure": "a calculated one, made by putting other elements into a structure from the Materials Project or the Crystallography Open Database and relaxing it with the learned potential PET-OMat"}, "ground_state": {"method": "r²SCAN", "program": "dft", "energy_above_hull_meV_per_atom": 0, "magnetic_order": "none"}, "notes_on_the_results": {"notes": ["The undoped crystal's own electrons and holes change the coefficient by 10 μV/K or more up to 10¹⁹ per cm³ at 600 K and up to 10²⁰ at 900 K, and the second set's often at heavier doping and lower temperature too. Those values hang on the gap, and on giving electrons and holes the same relaxation time. r²SCAN usually makes a gap too narrow. HSE06 gives these bands a gap of 0.81 eV.", "The bands have a gap of 0.35 eV, against a gap of 0.36 eV without spin–orbit coupling.", "The sums count the calculated bands' states within 1.2 eV of the band edges, with BoltzTraP2's limit on the Fermi function's argument (fd._FD_XMAX) set to 60. For the second set, our script finds the mean squared velocity at each energy in bins of 0.005 meV, on up to eight randomly shifted k-meshes.", "BoltzTraP2 interpolated the bands from 240 k-points that symmetry leaves distinct, and misses further points near the edges by about 1 meV. The crystal's lattice planes lie up to 22.7 Å apart, so each k-point near a band edge was put on a line of 16 across the zone, at right angles to those planes. As a check, the sums were repeated with lines of half as many, and with a Fourier series that is smoother from one line to the next, each time with other random shifts. That changes the given tables of Seebeck coefficients and conductivities by 5% or less, with a coefficient's size taken as at least 86 μV/K and at most 500. Any that it changes by over 5%, or doesn't give, is null, as is an axis's coefficient wherever its conductivity is. So is any mass or power factor that rests on one, or itself changes by over 10%, or whose best doping isn't settled.", "The values without an axis are for grains of all orientations side by side. It can conduct under 5% as well along c as it does at best, so the coefficient there is of little use, and a few carriers of the other sign can set it.", "The remaining notes are on the crystal's structure and ground state.", "In r²SCAN, a gap as narrow as this crystal's is often half the real one, or less."]}, "run_times": {"this_property": ["r²SCAN+SOC single point with band energies, 3 runs (16 atoms, 98 k-points): from 21 s (bands at 24 k-points) to 46 s (bands at 56 k-points) on 16 vCPUs (AMD EPYC), summing to 91 s.", "r²SCAN+SOC single point with band energies (16 atoms, 98 k-points, bands at 163 k-points): 3.5 min on 16 vCPUs (Intel Xeon).", "BoltzTraP2, band interpolation and Boltzmann transport, 3 runs (16 atoms, 13 bands): from 10 s (136 irreducible k-points) to 30 s (240 irreducible k-points) on 4 vCPUs (AMD EPYC), summing to 69 s.", "Together these used 85 vCPU-minutes."]}}